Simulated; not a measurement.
{"material": "amorphous SiO₂/largely crystalline HfO₂ with an oxide layer of Ra", "family": "dipole layers between amorphous silica and largely crystalline hafnia", "design": {"dopant": "Ra", "codopant": null, "share": 50}, "added_cations_1e14_per_cm2": {"Ra": 7.26}, "method": "Learned potentials made this structure. NEP89 quenched the two films, and PET-MAD relaxed them, and then, with every mass set to 25 u, melted the middle of the stack at 5000 K, held it at 3200 K for 4.5 ps, cooled it to 1400 K in 9 ps and then to 100 K, and relaxed it. r²SCAN at 500 eV (PAW, Γ point, dipole correction) then relaxed it for up to 12 steps, towards 0.12 eV/Å. Atoms tagged 0 stayed where the potentials put them, and those tagged 2 moved as one body. The undoped stacks' and crystalline oxides' values were calculated beforehand in the DFT code, with the same PAW files. A threshold shift is the vacuum step of a blank, which is the same stack with a layer of HfO₂, less this stack's.", "check_against_measurements": "This method missed its check: for six elements, differences between mean shifts were 0.32 V off, where 0.25 was allowed and predicting no change gives 0.44. That supports a large change's direction, and not its size. The other quantities are unchecked. No measured shift was compared for Ra.", "limits": "There is no silicon channel, gate metal or fixed charge, and the layer was put at the interface by hand. The potentials have no explicit long-range electrostatics. PET-MAD's energies favour large dipoles more than r²SCAN's do, so it probably exaggerates differences between layers. The slab's free faces can set its gap. The melt's height is fixed by an assumed volume for each oxide, which the added thickness mostly repeats.", "note": "This is one small glass. Its step scatters from glass to glass by 0.6 to 1.2 V, depending on the layer, so only the mean of many is a prediction. A state's shares are as the DFT code divides it among the atoms, and another division would give other shares.", "zero_of_the_shifts": "The blank only adds HfO₂ to HfO₂, which should shift nothing, yet its vacuum step lies 0.26 ± 0.05 V from that of the stack with no layer, for an unknown cause. So the zero of these shifts is unsure by about that much, and those from the blank were mostly more negative than the measured ones.", "threshold_shift_of_all_cells_V": {"mean": -1.057, "standard_error": 0.083, "cells": 127, "mean_from_the_stack_with_no_layer": -0.793}, "r2SCAN": {"vacuum_step_hafnia_less_silica_eV": -0.542, "slab_gap_eV": 2.764, "highest_filled_state_shares": {"Si": 0.0, "O": 0.84, "Hf": 0.0, "Ra": 0.15}, "lowest_empty_state_shares": {"Si": 0.05, "O": 0.63, "Hf": 0.04, "Ra": 0.28}, "threshold_shift_V": -1.323, "largest_force_left_eV_per_angstrom": 0.115, "dopants": {"Ra": {"effective_coordination_number": 5.54, "oxygen_bond_angstrom": 2.76, "share_of_its_oxygens_on_Si": 0.5, "share_of_its_oxygens_on_Hf": 0.5}}, "Si_O_Si_bridges": 44, "oxygens_on_one_Si": 8, "O_O_bonds": 0}, "structure_from_the_learned_potentials": {"cell_angstrom": [10.5, 10.5, 30.0], "elements": "Si O O O O Si O Si O O O O O O O O Si O O O O Si Si O Si Si Si Si O O O O O O O O O Si O O O Si Si O O O Si O Si Si Si Si O O Si O O O O O O O Si Si O O Si Si O Si O O O O O O O Hf O O O O O O Hf Hf Hf Hf Hf Hf Hf O O Hf Hf Hf Hf Hf Hf Hf Hf Hf Hf O O O O O Hf O O O Hf O O Hf O O O O O O O O O O O O O Hf O O Hf O O O O O Hf O O O O O O O Ra O Ra Ra O Ra O O O O Ra Ra Ra Ra", "tags": "0000011001100101111111111000100010000001101111100111010010010100111111102211121211121211122221211111122122122111212211122212221222112222111221121111111111111111", "positions_angstrom": [[9.438, 1.567, 7.323], [3.667, 6.087, 7.482], [10.252, 8.343, 5.702], [7.912, 2.169, 7.476], [0.241, 3.894, 8.604], [9.678, 9.347, 11.841], [8.384, 10.059, 15.645], [0.986, 3.529, 7.23], [6.335, 0.138, 7.237], [7.128, 6.072, 11.517], [5.081, 10.359, 10.679], [3.45, 8.221, 9.005], [4.907, 9.695, 5.345], [1.256, 1.13, 11.308], [9.073, 8.654, 8.202], [2.276, 0.765, 13.733], [4.594, 4.366, 14.123], [6.614, 1.62, 11.708], [0.127, 4.99, 11.044], [5.623, 3.034, 13.902], [4.119, 4.705, 12.564], [6.254, 7.145, 10.657], [6.87, 2.45, 13.054], [9.643, 7.996, 10.906], [9.864, 4.782, 9.666], [6.342, 1.71, 7.592], [2.511, 9.424, 8.415], [1.383, 8.343, 5.906], [8.573, 9.587, 13.024], [2.467, 2.821, 7.353], [5.47, 8.047, 7.286], [5.261, 2.635, 6.776], [7.769, 3.742, 12.574], [9.355, 0.16, 6.542], [1.267, 4.969, 6.556], [10.402, 2.577, 6.467], [9.43, 6.233, 8.942], [3.481, 10.419, 5.757], [10.253, 1.352, 8.717], [1.55, 10.062, 9.511], [5.301, 6.512, 9.513], [2.72, 5.62, 6.236], [4.674, 9.492, 11.992], [8.38, 4.138, 10.008], [5.902, 1.808, 9.146], [4.138, 2.298, 11.151], [1.855, 10.495, 12.436], [7.583, 8.795, 5.957], [6.082, 9.27, 6.422], [5.424, 1.438, 10.619], [4.237, 3.953, 11.084], [8.894, 7.679, 9.454], [2.229, 6.995, 5.472], [9.564, 0.01, 10.722], [9.071, 9.065, 6.613], [2.196, 9.582, 5.187], [0.65, 9.348, 12.519], [1.453, 8.596, 7.512], [3.56, 4.339, 5.569], [5.295, 7.968, 11.679], [3.37, 10.364, 7.397], [7.347, 7.987, 9.85], [4.518, 7.212, 8.294], [3.714, 2.834, 6.256], [7.556, 1.449, 14.102], [10.493, 3.999, 15.466], [8.718, 0.301, 14.237], [7.317, 4.476, 11.167], [3.037, 9.462, 11.899], [0.39, 0.606, 9.994], [5.196, 9.874, 13.431], [3.457, 1.497, 5.326], [0.335, 9.85, 22.787], [3.839, 2.076, 22.995], [0.307, 3.482, 19.154], [3.349, 8.896, 18.971], [9.122, 0.706, 20.938], [7.338, 0.603, 24.375], [5.634, 3.354, 21.113], [7.334, 9.849, 22.788], [7.43, 3.62, 19.092], [5.645, 5.892, 20.495], [2.02, 6.01, 21.011], [5.586, 7.01, 24.806], [7.279, 4.775, 20.752], [3.837, 0.602, 24.374], [9.16, 2.164, 19.495], [7.514, 9.912, 20.692], [1.994, 7.435, 19.53], [2.086, 8.441, 23.271], [9.086, 3.194, 23.291], [9.084, 4.568, 24.76], [2.087, 1.753, 24.811], [9.215, 7.412, 19.12], [5.586, 8.44, 23.271], [0.345, 10.071, 20.671], [2.199, 2.112, 19.47], [5.591, 2.463, 19.164], [7.274, 0.205, 17.404], [3.787, 4.937, 20.621], [3.731, 9.926, 20.636], [7.335, 5.86, 24.385], [3.835, 5.86, 24.385], [5.628, 9.086, 20.958], [9.085, 7.009, 24.806], [5.584, 9.814, 24.738], [7.879, 9.16, 18.768], [2.084, 4.568, 24.76], [5.587, 3.192, 23.292], [3.384, 6.145, 18.899], [8.173, 6.583, 17.712], [7.037, 0.988, 19.504], [0.336, 5.859, 24.384], [5.38, 5.568, 14.832], [3.834, 4.6, 22.806], [0.337, 0.603, 24.374], [2.099, 3.49, 21.076], [2.323, 1.941, 17.476], [0.422, 6.204, 18.96], [0.335, 4.601, 22.804], [5.586, 4.568, 24.759], [7.336, 4.602, 22.805], [2.024, 8.667, 21.172], [0.336, 2.078, 22.995], [9.089, 9.813, 24.739], [2.085, 7.009, 24.804], [4.188, 1.077, 19.604], [3.836, 7.324, 22.989], [0.335, 7.323, 22.987], [9.086, 8.439, 23.271], [8.926, 5.971, 20.538], [9.1, 3.479, 21.163], [2.088, 3.192, 23.291], [9.087, 1.752, 24.813], [7.336, 7.323, 22.988], [7.338, 2.078, 22.996], [0.364, 8.762, 19.032], [2.087, 0.659, 20.924], [0.307, 4.839, 20.656], [5.589, 1.753, 24.813], [2.087, 9.815, 24.739], [0.38, 0.996, 19.192], [9.097, 8.622, 21.061], [3.831, 9.848, 22.786], [5.84, 4.068, 10.694], [5.863, 9.539, 16.611], [0.545, 0.303, 16.627], [3.323, 3.73, 14.86], [4.204, 1.053, 15.523], [5.548, 7.432, 18.244], [3.154, 4.622, 10.192], [8.206, 4.156, 16.353], [6.037, 1.858, 17.267], [3.86, 3.59, 19.087], [10.114, 1.006, 14.144], [8.837, 1.602, 17.545], [2.041, 6.684, 11.03], [1.956, 4.578, 16.913], [0.819, 3.257, 13.232], [6.595, 7.976, 14.55]]}, "structure_after_r2SCAN": {"cell_angstrom": [10.5, 10.5, 30.0], "elements": "Si O O O O Si O Si O O O O O O O O Si O O O O Si Si O Si Si Si Si O O O O O O O O O Si O O O Si Si O O O Si O Si Si Si Si O O Si O O O O O O O Si Si O O Si Si O Si O O O O O O O Hf O O O O O O Hf Hf Hf Hf Hf Hf Hf O O Hf Hf Hf Hf Hf Hf Hf Hf Hf Hf O O O O O Hf O O O Hf O O Hf O O O O O O O O O O O O O Hf O O Hf O O O O O Hf O O O O O O O Ra O Ra Ra O Ra O O O O Ra Ra Ra Ra", "tags": "0000011001100101111111111000100010000001101111100111010010010100111111102211121211121211122221211111122122122111212211122212221222112222111221121111111111111111", "positions_angstrom": [[9.438, 1.567, 7.323], [3.667, 6.087, 7.482], [10.252, 8.343, 5.702], [7.912, 2.169, 7.476], [0.241, 3.894, 8.604], [9.654, 9.309, 11.799], [8.309, 9.865, 15.513], [0.986, 3.529, 7.23], [6.335, 0.138, 7.237], [7.122, 6.065, 11.51], [5.007, 10.35, 10.618], [3.45, 8.221, 9.005], [4.907, 9.695, 5.345], [1.228, 1.078, 11.333], [9.073, 8.654, 8.202], [2.205, 0.618, 13.783], [4.535, 4.299, 14.037], [6.579, 1.574, 11.66], [0.184, 5.018, 11.03], [5.559, 2.974, 13.8], [4.065, 4.694, 12.479], [6.252, 7.132, 10.631], [6.836, 2.398, 13.009], [9.663, 7.957, 10.876], [9.893, 4.799, 9.681], [6.342, 1.71, 7.592], [2.511, 9.424, 8.415], [1.383, 8.343, 5.906], [8.497, 9.516, 12.924], [2.467, 2.821, 7.353], [5.47, 8.047, 7.286], [5.261, 2.635, 6.776], [7.745, 3.696, 12.558], [9.355, 0.16, 6.542], [1.267, 4.969, 6.556], [10.402, 2.577, 6.467], [9.43, 6.233, 8.942], [3.481, 10.419, 5.757], [10.253, 1.352, 8.717], [1.559, 10.086, 9.484], [5.355, 6.491, 9.454], [2.72, 5.62, 6.236], [4.648, 9.471, 11.941], [8.416, 4.136, 10.025], [5.89, 1.801, 9.123], [4.107, 2.325, 11.05], [1.806, 10.423, 12.445], [7.583, 8.795, 5.957], [6.082, 9.27, 6.422], [5.38, 1.424, 10.583], [4.237, 3.978, 10.984], [8.89, 7.666, 9.45], [2.229, 6.995, 5.472], [9.555, -0.032, 10.675], [9.071, 9.065, 6.613], [2.196, 9.582, 5.187], [0.62, 9.259, 12.49], [1.453, 8.596, 7.512], [3.56, 4.339, 5.569], [5.24, 7.936, 11.612], [3.37, 10.364, 7.397], [7.351, 8.012, 9.864], [4.518, 7.212, 8.294], [3.714, 2.834, 6.256], [7.514, 1.395, 14.062], [10.343, 4.078, 15.371], [8.643, 0.2, 14.165], [7.324, 4.462, 11.162], [3.006, 9.416, 11.884], [0.387, 0.593, 9.995], [5.208, 9.846, 13.358], [3.457, 1.497, 5.326], [0.393, 9.5, 22.687], [3.897, 1.726, 22.895], [0.362, 3.133, 19.075], [3.413, 8.499, 18.904], [9.161, 0.338, 20.799], [7.396, 0.254, 24.276], [5.692, 3.011, 21.037], [7.392, 9.5, 22.689], [7.48, 3.261, 19.015], [5.701, 5.53, 20.358], [2.079, 5.652, 20.958], [5.644, 6.661, 24.707], [7.328, 4.423, 20.649], [3.895, 0.253, 24.274], [9.241, 1.817, 19.372], [7.55, 9.54, 20.577], [2.047, 7.065, 19.47], [2.144, 8.092, 23.172], [9.145, 2.845, 23.191], [9.143, 4.219, 24.66], [2.146, 1.404, 24.711], [9.256, 7.057, 19.042], [5.645, 8.091, 23.171], [0.392, 9.716, 20.547], [2.272, 1.736, 19.359], [5.644, 2.112, 19.086], [7.267, -0.107, 17.329], [3.847, 4.58, 20.498], [3.796, 9.554, 20.528], [7.394, 5.511, 24.286], [3.894, 5.511, 24.285], [5.676, 8.711, 20.905], [9.144, 6.66, 24.706], [5.643, 9.465, 24.638], [7.904, 8.8, 18.68], [2.142, 4.219, 24.66], [5.645, 2.843, 23.192], [3.41, 5.764, 18.814], [8.204, 6.236, 17.667], [7.013, 0.607, 19.439], [0.394, 5.51, 24.284], [5.339, 5.474, 14.765], [3.892, 4.251, 22.706], [0.395, 0.254, 24.274], [2.153, 3.127, 20.984], [2.348, 1.588, 17.384], [0.465, 5.852, 18.917], [0.393, 4.252, 22.705], [5.644, 4.219, 24.66], [7.395, 4.253, 22.705], [2.077, 8.303, 21.089], [0.395, 1.729, 22.896], [9.147, 9.464, 24.639], [2.143, 6.66, 24.705], [4.24, 0.716, 19.534], [3.894, 6.974, 22.89], [0.393, 6.974, 22.888], [9.145, 8.09, 23.172], [8.966, 5.624, 20.472], [9.161, 3.124, 21.077], [2.146, 2.843, 23.191], [9.145, 1.403, 24.713], [7.394, 6.974, 22.888], [7.396, 1.729, 22.897], [0.418, 8.404, 18.91], [2.141, 0.274, 20.816], [0.354, 4.48, 20.567], [5.647, 1.403, 24.714], [2.145, 9.466, 24.64], [0.447, 0.642, 19.098], [9.156, 8.264, 20.974], [3.89, 9.499, 22.686], [5.858, 4.055, 10.663], [5.854, 9.284, 16.548], [0.556, -0.059, 16.504], [3.249, 3.678, 14.742], [4.24, 0.952, 15.418], [5.578, 7.056, 18.058], [3.226, 4.7, 10.05], [8.072, 3.83, 16.263], [6.098, 1.585, 17.197], [3.911, 3.222, 18.99], [10.054, 0.866, 14.091], [8.88, 1.247, 17.473], [2.13, 6.68, 11.203], [1.844, 4.266, 16.894], [0.77, 3.174, 13.26], [6.606, 7.839, 14.424]]}, "run_times": ["melt and quench of 2 cells with the learned potential PET-MAD, 64 runs (160 atoms): 1,939 to 7,159 s each on 4 vCPUs (AMD EPYC, Intel Xeon).", "r²SCAN relaxation, 127 runs (160 atoms): 325 to 2,593 s each on 16 vCPUs (AMD EPYC, Intel Xeon).", "HSE06 single point, 4 runs (160 atoms): 514 to 801 s each on 16 vCPUs (AMD EPYC, Intel Xeon)."]}